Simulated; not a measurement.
{"formula": "Sc3Rh2Si4", "space_group": "C2/m", "property": "plasma frequency and Fermi velocity", "method": {"name": "r²SCAN", "program": "The DFT code and BoltzTraP2 26.3.1", "known_error": "In our tests on 28 metals, its plasma frequencies missed the measured ones by 13% in the median and were mostly too high, most of all in the magnets Fe and FeSn, at 1.7 and 2.6 times the measured."}, "notes": ["BoltzTraP2 interpolated the bands from 404 irreducible k-points. The sums over the Fermi surface are at 300 K, without spin–orbit coupling. The plasma frequency is Drude's, unscreened. All electrons are taken to have one mean free path λ, which isn't calculated. Correlations that make electrons heavier are left out."], "caution": "The crystal's structure or ground state is in some doubt; see the notes after the results.", "structure": {"cell": {"a": 10.171, "b": 4.032, "c": 7.678, "beta": 110.21}, "sites": [["Sc", "2a", 0, 0, 0], ["Sc", "4i", 0.3766, 0, 0.3068], ["Rh", "4i", 0.318, 0, 0.6449], ["Si", "4i", 0.0838, 0, 0.4077], ["Si", "4i", 0.2762, 0, 0.9283]], "relaxed_in": "r²SCAN", "starting_structure": "a calculated one from the Alexandria database"}, "values": {"plasma_frequency_eV": 2.82, "rms_fermi_velocity_1e5_m_per_s": 3.09, "resistivity_times_mean_free_path_1e-16_ohm_m2": 20.9, "lowest_plasma_frequency_eV": 1.81, "highest_plasma_frequency_eV": 3.26, "resistivity_times_mean_free_path_along_best_axis_1e-16_ohm_m2": 14.5, "resistivity_times_mean_free_path_along_worst_axis_1e-16_ohm_m2": 47.4}, "ground_state": {"method": "r²SCAN", "program": "dft", "energy_above_hull_meV_per_atom": 37, "magnetic_order": "none"}, "notes_on_the_results": {"notes": ["The plasma frequency is 3.26 eV along b, 3.17 at 12° from a and 1.81 at 12° from the normal to the ab plane, with a root mean square of 2.82. On their own k-mesh, these sums have 0.52 states per eV and atom at the Fermi level.", "The resistivity times λ is 14.5 × 10⁻¹⁶ Ω m² along b, 18.6 at 11° from a and 47.4 at 11° from the normal to the ab plane, with a harmonic mean of 20.9.", "The remaining notes are on the crystal's structure and ground state.", "The crystal lies 37 meV per atom above another structure of this formula, one built by analogy with a form of Sc₃Ni₂Si₄, in space group Pnma."]}, "run_times": {"this_property": ["r²SCAN single point with band energies, 3 runs (9 atoms, 288 k-points): from 12 s (bands at 134 k-points) to 16 s (bands at 404 k-points) on 16 vCPUs (Intel Xeon), summing to 41 s.", "BoltzTraP2, band interpolation and Boltzmann transport, 2 runs (9 atoms, 5 bands): 3 s (134 irreducible k-points) and 3 s (404 irreducible k-points) on 4 vCPUs (Intel Xeon).", "Together these used 11 vCPU-minutes."]}}